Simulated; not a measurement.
{"formula": "Mn5Si3O12", "space_group": "Ia-3d", "property": "relaxed structure and ground state", "method": {"name": "AM05", "program": "VASP 6.6.1", "in_general": "The crystal is relaxed with density functional theory in VASP, a plane-wave PAW code, using AM05, a GGA functional, with spin. DFT starts from a learned potential's guess (PET-MAD or PET-OMat) where that lies near the starting structure, and from the starting structure too where the guess goes far. A few collinear magnetic orders are tried wherever a moment survives, and the relaxation keeps the starting symmetry unless such an order lowers it. All this is at 0 K, for perfectly ordered crystals, without zero-point energy, spin–orbit coupling, a Hubbard U or long-range dispersion forces. VASP gives the energies, forces and stresses, and our own optimiser moves the atoms and the cell, with the stress corrected for the finite cutoff.", "caveats": ["The ground state's runs didn't search the filling of the open d or f shell, so a state of lower energy, perhaps with a gap, may have been missed."]}, "values": {"volume_Å3_per_atom": 10.21, "density_g_per_cm3": 4.48, "band_gap_eV": 0.0, "magnetic_order": "ferrimagnetic", "net_spin_moment_μB_per_formula_unit": 3.0, "largest_atomic_spin_moment_μB": 4.23}, "structure": {"cell": {"a": 11.777}, "sites": [["Mn", "16a", 0, 0, 0], ["Mn", "24c", 0.125, 0, 0.25], ["Si", "24d", 0.375, 0, 0.25], ["O", "96h", 0.0347, 0.053, 0.6565]], "relaxed_in": "AM05", "starting_structure": "a measured one from the Crystallography Open Database", "before_relaxation": {"space_group": "Ia-3d", "cell": {"a": 11.801}, "sites": [["Mn", "16a", 0, 0, 0], ["Mn", "24c", 0.125, 0, 0.25], ["Si", "24d", 0.375, 0, 0.25], ["O", "96h", 0.0362, 0.0516, 0.6569]]}}, "measured": ["Measured at 298 K: a = 11.801 Å (Arlt et al., Physics and Chemistry of Minerals, 1998; COD 9006585). That crystal was made under high pressure. The relaxed volume is 0.6% smaller. In the measured cell, the relaxed fractional coordinates put every atom within 0.03 Å of its measured place."], "notes_on_the_results": {"notes": ["Relaxed Mn₅Si₃O₁₂: space group Ia-3d, 80 atoms in the primitive cell, 10.21 Å³ per atom, 4.48 g/cm³", "Neighbours: Mn1 has 6 O at 1.99 Å [MnO₆ octahedron]. Mn2 has 8 O (4 at 2.27 and 4 at 2.39 Å). Si has 4 O at 1.65 Å [SiO₄ tetrahedron, angles 100 to 114°]. O has 1 Si at 1.65 Å and 3 Mn (1 at 1.99, 1 at 2.27 and 1 at 2.39 Å). The shortest Mn–Si distance is 2.94 Å, Mn–Mn 3.29 Å and Si–Si 3.61 Å.", "Elemental O couldn't be calculated in AM05, so there is no formation energy.", "Magnetism: undecided, since a doubled cell would be over our limit of 80 atoms, and so no order that alternates from cell to cell was tried. The results here are for the lowest order that was found without doubling the cell, which is ferrimagnetic, with a net moment of 3.00 μB per formula unit (μ₀M = 0.171 T). There too, the lowest states are too close to rank with confidence. Spins are opposed in 2/3 of the Mn1–Mn2 pairs at 3.29 Å and in 2/3 of the Mn2–Mn2 pairs at 3.61 Å. The moments within atomic spheres, whose radii are about 0.4 of each atom's shortest bond and so grow with it, are Mn1 3.27; Mn2 4.23 and −4.23 μB.", "This is the lowest state found from 14 collinear starts. On the structure relaxed from parallel spins, rougher runs with fewer k-points give the states these energies in meV per Mn, by the share of pairs that are opposed: this order (2/3 of Mn1–Mn2 at 3.30 Å and 2/3 of Mn2–Mn2 at 3.61 Å), −15.1; 1/3 of Mn1–Mn2 at 3.30 Å and 2/3 of Mn2–Mn2 at 3.61 Å, −11.2; all of Mn1–Mn2 at 3.30 Å and none of Mn2–Mn2 at 3.61 Å, −11.0; parallel, 0. With each relaxed and with the full k-points, this state lies 14.9 meV per Mn below parallel spins. The list leaves out further states, from +16.9 up.", "Band gap (AM05): none, or under 0.05 eV. Its Fermi level lies about 0.3 eV above a gap of about 0.5 eV, with 8 electrons between them for every 80 atoms, and about 0.3 eV below a gap of about 0.5 eV, with 8 holes between them for every 80 atoms. The density of states at the Fermi level, averaged over about 0.1 eV, is 0.39 per eV per atom. Its spin polarisation is 100%, in favour of the majority spin. It is a half-metal: the minority spin has a gap of 1.56 eV, with the Fermi level 0.81 eV above the gap's lower edge."]}, "run_times": {"this_calculation": ["The learned potential PET-OMat, first guess at the structure, which DFT may not use (80 atoms): 8 s on 4 vCPUs (Intel Xeon).", "VASP, AM05 single point, 19 runs (80 atoms, spin-polarised): from 6.4 min (2×2×2 k-mesh, light settings) to 80 min (3×3×3 k-mesh, light settings) on 32 vCPUs, summing to 9.1 h.", "The learned potential PET-OMat, finite-difference Hessian to precondition DFT's relaxation, 3 runs (80 atoms): 10 to 17 s each on 4 vCPUs (Intel Xeon), summing to 43 s.", "VASP, AM05 relaxation, 2 runs (80 atoms, 3×3×3 k-mesh, spin-polarised): 49 min (4 steps) and 52 min (3 steps) on 32 vCPUs.", "VASP, AM05 relaxation, unfinished (80 atoms, 3×3×3 k-mesh, spin-polarised): 10 h on 32 vCPUs (AMD EPYC).", "VASP, AM05 single point with band energies (80 atoms, 4×4×4 k-mesh, bands at 54 k-points, spin-polarised): 3.4 h on 32 vCPUs (AMD EPYC).", "Together these used 775 vCPU-hours."]}}